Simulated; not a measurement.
{"series": "Wet etching of Si(OH)₃–SiF₃, with 3 further water molecules", "what_changes": "the etchant", "about": "These values are gathered from the members' own records, and the series may have further members that aren't given here. A pair of members is compared in the methods that have both. The methods disagree on it if two put it in opposite orders, each by more than any stated margin, and it's otherwise too close to tell if one is within that margin. Signs are counted likewise. A percentage is null where the mean size is within the margin. Agreement between methods doesn't show that they're right.", "quantities": [{"quantity": "the free-energy barrier at 25 °C, in kJ/mol, as the largest rise from the separate reactants, their complex or an intermediate", "methods_and_checks": ["Each cluster is a free molecule, whose name gives the bond that breaks after a dash, or as atoms 1 and 2 of its SMILES, and one step's rate isn't a film's etch rate. The functionals' values are def2-TZVPD single points by PySCF 2.15.1, in SMD water unless another continuum is named, on B3LYP-D4's structures, which a learned potential proposed, and with B3LYP-D4's vibrations. Any CCSD(T) is Psi4 1.11's DLPNO, with MP2's correction to the basis limit and ωB97M-V's solvation. The separate reactants are the cluster alone, and the etchant with its waters, each at 1 mol/L but for water, which is pure. Every method's barrier is along the path whose top is the lowest found by ωB97M-V, though it may start from a minimum beside that path, and every method's highest free energy is on that same path, which needn't be the lowest by the other methods. These calculations missed their check against measurements. ωB97M-V's barriers are 13 kJ/mol (17%) off on average for molecules in water, and order 49 of 53 clearly different pairs rightly, but its differences are about as far off as the measured ones are large. Against films' etch rates it's 27 kJ/mol (30%) off for Si, Ge and their compounds, and 44 (54%) too low for metals' oxides. It orders only 24 of 35 clear pairs of films rightly, and wrongly makes nitride faster than silica in dilute HF, and Ge slower than Si in H₂O₂.", {"for": ["peracetic acid, as an oxidant"], "about": "In our oxidations by peroxides, ωB97M-V is on average 14 kJ/mol (about 12% of the barrier) above CCSD(T) at 100 highest saddles whose O–O is over 1.7 Å, by up to 49, but on average level with it at 292 shorter ones. So a barrier with a long O–O is probably too high, and its choice between two mechanisms with unlike O–O lengths is unreliable."}, {"for": ["peracetic acid, as an oxidant"], "about": "The products' complex is the lowest oxidised form that was found, which may lie further steps beyond the last saddle."}], "members": [{"member": "water", "note": "Associative.", "ωB97M-V": 50.6, "PBE0-D3(BJ)": 58.8, "r²SCAN-D4": 60.6, "LC-ωPBE-D3(BJ)": 65.6, "ωB97M-V in C-PCM": 57.9}, {"member": "HF", "note": "Associative.", "ωB97M-V": 33.7, "PBE0-D3(BJ)": 43.6, "r²SCAN-D4": 43.1, "LC-ωPBE-D3(BJ)": 53.4, "ωB97M-V in C-PCM": 47.0}, {"member": "F⁻", "note": "Associative.", "ωB97M-V": 22.7, "PBE0-D3(BJ)": 29.4, "r²SCAN-D4": 25.5, "LC-ωPBE-D3(BJ)": 32.9, "ωB97M-V in C-PCM": 22.0}, {"member": "HF₂⁻", "note": "Associative.", "ωB97M-V": 35.2, "PBE0-D3(BJ)": 38.3, "r²SCAN-D4": 31.9, "LC-ωPBE-D3(BJ)": 44.6, "ωB97M-V in C-PCM": 27.2}, {"member": "peracetic acid, as an oxidant", "note": "Oxidation in several steps.", "ωB97M-V": 31.6, "PBE0-D3(BJ)": 20.9, "r²SCAN-D4": 12.1, "LC-ωPBE-D3(BJ)": 49.4, "ωB97M-V in C-PCM": 40.5}], "agreement": {"margin": 4.0, "all methods": {"on_each_member's_sign": {"agree": 5, "disagree": 0}, "on_each_pair's_order": {"agree": 6, "disagree": 2, "too_close_to_tell": 2}}, "PBE0-D3(BJ) against ωB97M-V": {"on_each_member's_sign": {"agree": 5, "disagree": 0}, "on_each_pair's_order": {"agree": 6, "disagree": 1, "too_close_to_tell": 3}, "mean_difference": 3.44, "mean_absolute_difference_as_percent_of_the_mean_size": 22.2, "mean_absolute_difference_in_changes_between_members_as_percent_of_their_mean_size": 77.9}, "r²SCAN-D4 against ωB97M-V": {"on_each_member's_sign": {"agree": 5, "disagree": 0}, "on_each_pair's_order": {"agree": 6, "disagree": 1, "too_close_to_tell": 3}, "mean_difference": -0.12, "mean_absolute_difference_as_percent_of_the_mean_size": 25.9, "mean_absolute_difference_in_changes_between_members_as_percent_of_their_mean_size": 120.7}, "LC-ωPBE-D3(BJ) against ωB97M-V": {"on_each_member's_sign": {"agree": 5, "disagree": 0}, "on_each_pair's_order": {"agree": 7, "disagree": 0, "too_close_to_tell": 3}, "mean_difference": 14.4, "mean_absolute_difference_as_percent_of_the_mean_size": 41.5, "mean_absolute_difference_in_changes_between_members_as_percent_of_their_mean_size": 47.5}, "ωB97M-V in C-PCM against ωB97M-V": {"on_each_member's_sign": {"agree": 5, "disagree": 0}, "on_each_pair's_order": {"agree": 7, "disagree": 0, "too_close_to_tell": 3}, "mean_difference": 4.16, "mean_absolute_difference_as_percent_of_the_mean_size": 22.0, "mean_absolute_difference_in_changes_between_members_as_percent_of_their_mean_size": 87.9}}}, {"quantity": "the path's highest free energy above the separate reactants at 25 °C, in kJ/mol", "methods_and_checks": ["Each cluster is a free molecule, whose name gives the bond that breaks after a dash, or as atoms 1 and 2 of its SMILES, and one step's rate isn't a film's etch rate. The functionals' values are def2-TZVPD single points by PySCF 2.15.1, in SMD water unless another continuum is named, on B3LYP-D4's structures, which a learned potential proposed, and with B3LYP-D4's vibrations. Any CCSD(T) is Psi4 1.11's DLPNO, with MP2's correction to the basis limit and ωB97M-V's solvation. The separate reactants are the cluster alone, and the etchant with its waters, each at 1 mol/L but for water, which is pure. Every method's barrier is along the path whose top is the lowest found by ωB97M-V, though it may start from a minimum beside that path, and every method's highest free energy is on that same path, which needn't be the lowest by the other methods. These calculations missed their check against measurements. ωB97M-V's barriers are 13 kJ/mol (17%) off on average for molecules in water, and order 49 of 53 clearly different pairs rightly, but its differences are about as far off as the measured ones are large. Against films' etch rates it's 27 kJ/mol (30%) off for Si, Ge and their compounds, and 44 (54%) too low for metals' oxides. It orders only 24 of 35 clear pairs of films rightly, and wrongly makes nitride faster than silica in dilute HF, and Ge slower than Si in H₂O₂.", {"for": ["peracetic acid, as an oxidant"], "about": "In our oxidations by peroxides, ωB97M-V is on average 14 kJ/mol (about 12% of the barrier) above CCSD(T) at 100 highest saddles whose O–O is over 1.7 Å, by up to 49, but on average level with it at 292 shorter ones. So a barrier with a long O–O is probably too high, and its choice between two mechanisms with unlike O–O lengths is unreliable."}, {"for": ["peracetic acid, as an oxidant"], "about": "The products' complex is the lowest oxidised form that was found, which may lie further steps beyond the last saddle."}], "members": [{"member": "water", "ωB97M-V": 50.6, "PBE0-D3(BJ)": 58.2, "r²SCAN-D4": 58.4, "LC-ωPBE-D3(BJ)": 65.6, "ωB97M-V in C-PCM": 57.9}, {"member": "HF", "ωB97M-V": 33.7, "PBE0-D3(BJ)": 43.6, "r²SCAN-D4": 42.8, "LC-ωPBE-D3(BJ)": 53.4, "ωB97M-V in C-PCM": 47.0}, {"member": "F⁻", "ωB97M-V": 22.7, "PBE0-D3(BJ)": 28.3, "r²SCAN-D4": 20.1, "LC-ωPBE-D3(BJ)": 32.9, "ωB97M-V in C-PCM": 16.9}, {"member": "HF₂⁻", "ωB97M-V": 35.2, "PBE0-D3(BJ)": 38.3, "r²SCAN-D4": 31.9, "LC-ωPBE-D3(BJ)": 44.6, "ωB97M-V in C-PCM": 27.2}, {"member": "peracetic acid, as an oxidant", "ωB97M-V": 31.6, "PBE0-D3(BJ)": 20.9, "r²SCAN-D4": 12.1, "LC-ωPBE-D3(BJ)": 49.4, "ωB97M-V in C-PCM": 40.5}], "agreement": {"margin": 4.0, "all methods": {"on_each_member's_sign": {"agree": 5, "disagree": 0}, "on_each_pair's_order": {"agree": 6, "disagree": 2, "too_close_to_tell": 2}}, "PBE0-D3(BJ) against ωB97M-V": {"on_each_member's_sign": {"agree": 5, "disagree": 0}, "on_each_pair's_order": {"agree": 6, "disagree": 1, "too_close_to_tell": 3}, "mean_difference": 3.1, "mean_absolute_difference_as_percent_of_the_mean_size": 21.2, "mean_absolute_difference_in_changes_between_members_as_percent_of_their_mean_size": 76.9}, "r²SCAN-D4 against ωB97M-V": {"on_each_member's_sign": {"agree": 5, "disagree": 0}, "on_each_pair's_order": {"agree": 6, "disagree": 1, "too_close_to_tell": 3}, "mean_difference": -1.7, "mean_absolute_difference_as_percent_of_the_mean_size": 24.3, "mean_absolute_difference_in_changes_between_members_as_percent_of_their_mean_size": 115.0}, "LC-ωPBE-D3(BJ) against ωB97M-V": {"on_each_member's_sign": {"agree": 5, "disagree": 0}, "on_each_pair's_order": {"agree": 7, "disagree": 0, "too_close_to_tell": 3}, "mean_difference": 14.4, "mean_absolute_difference_as_percent_of_the_mean_size": 41.5, "mean_absolute_difference_in_changes_between_members_as_percent_of_their_mean_size": 47.5}, "ωB97M-V in C-PCM against ωB97M-V": {"on_each_member's_sign": {"agree": 5, "disagree": 0}, "on_each_pair's_order": {"agree": 7, "disagree": 0, "too_close_to_tell": 3}, "mean_difference": 3.14, "mean_absolute_difference_as_percent_of_the_mean_size": 24.9, "mean_absolute_difference_in_changes_between_members_as_percent_of_their_mean_size": 96.5}}}, {"quantity": "the free energy of the whole reaction with the neutral reagent, between separate molecules with no explicit water at 25 °C, in kJ/mol", "methods_and_checks": ["Each cluster is a free molecule, whose name gives the bond that breaks after a dash, or as atoms 1 and 2 of its SMILES, and one step's rate isn't a film's etch rate. The functionals' values are def2-TZVPD single points by PySCF 2.15.1, in SMD water unless another continuum is named, on B3LYP-D4's structures, which a learned potential proposed, and with B3LYP-D4's vibrations. Any CCSD(T) is Psi4 1.11's DLPNO, with MP2's correction to the basis limit and ωB97M-V's solvation. The separate reactants are the cluster alone, and the etchant with its waters, each at 1 mol/L but for water, which is pure.", "Against eight measured equilibria, ωB97M-V's net reactions are 28 kJ/mol (109%) too favourable for the four in which HF replaces a borate's OH, and 6 (47%) off on average for the rest.", {"for": ["HF"], "about": "Against the NBS tables (Wagman et al., J. Phys. Chem. Ref. Data 11, Suppl. 2, 1982), ωB97M-V in SMD hydrates a lone HF 14 kJ/mol (43%) too weakly, and a water 4 kJ/mol (16%) too strongly, which by itself makes the side with HF too high."}], "members": [{"member": "water", "ωB97M-V": -138.6, "PBE0-D3(BJ)": -120.6, "r²SCAN-D4": -134.2, "LC-ωPBE-D3(BJ)": -125.0, "CCSD(T)": -138.6, "ωB97M-V in C-PCM": -141.8}, {"member": "HF", "ωB97M-V": -172.8, "PBE0-D3(BJ)": -153.5, "r²SCAN-D4": -170.5, "LC-ωPBE-D3(BJ)": -158.1, "CCSD(T)": -173.7, "ωB97M-V in C-PCM": -173.6}, {"member": "peracetic acid, as an oxidant", "ωB97M-V": -583.7, "PBE0-D3(BJ)": -558.8, "r²SCAN-D4": -569.5, "LC-ωPBE-D3(BJ)": -573.3, "CCSD(T)": -596.4, "ωB97M-V in C-PCM": -584.3}], "agreement": {"margin": 4.0, "all methods": {"on_each_member's_sign": {"agree": 3, "disagree": 0}, "on_each_pair's_order": {"agree": 3, "disagree": 0}}, "PBE0-D3(BJ) against ωB97M-V": {"on_each_member's_sign": {"agree": 3, "disagree": 0}, "on_each_pair's_order": {"agree": 3, "disagree": 0}, "mean_difference": 20.7, "mean_absolute_difference_as_percent_of_the_mean_size": 6.9, "mean_absolute_difference_in_changes_between_members_as_percent_of_their_mean_size": 1.6}, "r²SCAN-D4 against ωB97M-V": {"on_each_member's_sign": {"agree": 3, "disagree": 0}, "on_each_pair's_order": {"agree": 3, "disagree": 0}, "mean_difference": 6.97, "mean_absolute_difference_as_percent_of_the_mean_size": 2.3, "mean_absolute_difference_in_changes_between_members_as_percent_of_their_mean_size": 2.7}, "LC-ωPBE-D3(BJ) against ωB97M-V": {"on_each_member's_sign": {"agree": 3, "disagree": 0}, "on_each_pair's_order": {"agree": 3, "disagree": 0}, "mean_difference": 12.9, "mean_absolute_difference_as_percent_of_the_mean_size": 4.3, "mean_absolute_difference_in_changes_between_members_as_percent_of_their_mean_size": 1.0}, "CCSD(T) against ωB97M-V": {"on_each_member's_sign": {"agree": 3, "disagree": 0}, "on_each_pair's_order": {"agree": 3, "disagree": 0}, "mean_difference": -4.53, "mean_absolute_difference_as_percent_of_the_mean_size": 1.5, "mean_absolute_difference_in_changes_between_members_as_percent_of_their_mean_size": 2.9}, "ωB97M-V in C-PCM against ωB97M-V": {"on_each_member's_sign": {"agree": 3, "disagree": 0}, "on_each_pair's_order": {"agree": 3, "disagree": 0}, "mean_difference": -1.53, "mean_absolute_difference_as_percent_of_the_mean_size": 0.5, "mean_absolute_difference_in_changes_between_members_as_percent_of_their_mean_size": 0.6}}}]}